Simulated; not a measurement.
{"series": "Ions by the loss of Cl from PHₙCl, in the gas", "what_changes": "the number of H ligands, n", "about": "These values are gathered from the members' own records, and the series may have further members that aren't given here. A pair of members is compared in the methods that have both. The methods disagree on it if two put it in opposite orders, each by more than any stated margin, and it's otherwise too close to tell if one is within that margin. Signs are counted likewise. A percentage is null where the mean size is within the margin. Agreement between methods doesn't show that they're right.", "quantities": [{"quantity": "the threshold at 0 K of dissociative attachment, with the electron on what is lost, in eV", "methods_and_checks": ["A threshold is the least energy that an electron has to bring for the parts at rest, with no barrier or resonance calculated, and a negative one means that the step gives out energy. Single points in PySCF, in a triple-zeta basis with diffuse functions (quadruple zeta for CCSD(T)), on ωB97X-D3(BJ) structures, with a shared spin–orbit shift and, unless the value is vertical, zero-point energy. A member may never have been made. Each ion has the lowest form that any start reached. Other isomers weren't searched for, and may lie lower. Thresholds of attachment aren't checked against measurements."], "members": [{"member": "e⁻ + PCl → P + Cl⁻", "ωB97M-V": -0.15, "PBE0-D3(BJ)": -0.05, "r²SCAN-D4": -0.07, "B2GP-PLYP-D3(BJ)": -0.24, "CCSD(T)": -0.33}, {"member": "e⁻ + PHCl → PH + Cl⁻", "ωB97M-V": -0.18, "PBE0-D3(BJ)": -0.14, "r²SCAN-D4": -0.19, "B2GP-PLYP-D3(BJ)": -0.27, "CCSD(T)": -0.3}, {"member": "e⁻ + PH2Cl → PH2 + Cl⁻", "ωB97M-V": -0.2, "PBE0-D3(BJ)": -0.21, "r²SCAN-D4": -0.32, "B2GP-PLYP-D3(BJ)": -0.29, "CCSD(T)": -0.28}], "agreement": {"margin": 0.05, "all methods": {"on_each_member's_sign": {"agree": 2, "disagree": 0, "too_close_to_tell": 1}, "on_each_pair's_order": {"agree": 0, "disagree": 0, "too_close_to_tell": 3}}, "PBE0-D3(BJ) against ωB97M-V": {"on_each_member's_sign": {"agree": 2, "disagree": 0, "too_close_to_tell": 1}, "on_each_pair's_order": {"agree": 0, "disagree": 0, "too_close_to_tell": 3}, "mean_difference": 0.0433, "mean_absolute_difference_as_percent_of_the_mean_size": 28.3, "mean_absolute_difference_in_changes_between_members_as_percent_of_their_mean_size": null}, "r²SCAN-D4 against ωB97M-V": {"on_each_member's_sign": {"agree": 3, "disagree": 0}, "on_each_pair's_order": {"agree": 0, "disagree": 0, "too_close_to_tell": 3}, "mean_difference": -0.0167, "mean_absolute_difference_as_percent_of_the_mean_size": 39.6, "mean_absolute_difference_in_changes_between_members_as_percent_of_their_mean_size": null}, "B2GP-PLYP-D3(BJ) against ωB97M-V": {"on_each_member's_sign": {"agree": 3, "disagree": 0}, "on_each_pair's_order": {"agree": 0, "disagree": 0, "too_close_to_tell": 3}, "mean_difference": -0.09, "mean_absolute_difference_as_percent_of_the_mean_size": 50.9, "mean_absolute_difference_in_changes_between_members_as_percent_of_their_mean_size": null}, "CCSD(T) against ωB97M-V": {"on_each_member's_sign": {"agree": 3, "disagree": 0}, "on_each_pair's_order": {"agree": 0, "disagree": 0, "too_close_to_tell": 3}, "mean_difference": -0.127, "mean_absolute_difference_as_percent_of_the_mean_size": 71.7, "mean_absolute_difference_in_changes_between_members_as_percent_of_their_mean_size": null}}}, {"quantity": "the threshold at 0 K of dissociative ionisation, in eV", "methods_and_checks": ["A threshold is the least energy that an electron has to bring for the parts at rest, with no barrier or resonance calculated, and a negative one means that the step gives out energy. Single points in PySCF, in a triple-zeta basis with diffuse functions (quadruple zeta for CCSD(T)), on ωB97X-D3(BJ) structures, with a shared spin–orbit shift and, unless the value is vertical, zero-point energy. A member may never have been made. Each ion has the lowest form that any start reached. Other isomers weren't searched for, and may lie lower. The check that follows covers only the members that are marked as within it. On 16 measured thresholds of dissociative ionisation (of halomethanes, three hydrides and three carbonyls), ωB97M-V is off by a mean of 0.25 eV (2.1%), which passes the limit of 3% that was set beforehand, as do its trends."], "members": [{"member": "e⁻ + PCl → P⁺ + Cl + 2 e⁻", "ωB97M-V": 13.69, "PBE0-D3(BJ)": 13.99, "r²SCAN-D4": 14.12, "B2GP-PLYP-D3(BJ)": 13.62, "CCSD(T)": 13.68}, {"member": "e⁻ + PHCl → PH⁺ + Cl + 2 e⁻", "ωB97M-V": 13.37, "PBE0-D3(BJ)": 13.63, "r²SCAN-D4": 13.77, "B2GP-PLYP-D3(BJ)": 13.3, "CCSD(T)": 13.36}, {"member": "e⁻ + PH2Cl → PH2⁺ + Cl + 2 e⁻", "ωB97M-V": 13.06, "PBE0-D3(BJ)": 13.3, "r²SCAN-D4": 13.41, "B2GP-PLYP-D3(BJ)": 13.01, "CCSD(T)": 13.04}], "agreement": {"margin": 0.05, "all methods": {"on_each_member's_sign": {"agree": 3, "disagree": 0}, "on_each_pair's_order": {"agree": 3, "disagree": 0}}, "PBE0-D3(BJ) against ωB97M-V": {"on_each_member's_sign": {"agree": 3, "disagree": 0}, "on_each_pair's_order": {"agree": 3, "disagree": 0}, "mean_difference": 0.267, "mean_absolute_difference_as_percent_of_the_mean_size": 2.0, "mean_absolute_difference_in_changes_between_members_as_percent_of_their_mean_size": 9.5}, "r²SCAN-D4 against ωB97M-V": {"on_each_member's_sign": {"agree": 3, "disagree": 0}, "on_each_pair's_order": {"agree": 3, "disagree": 0}, "mean_difference": 0.393, "mean_absolute_difference_as_percent_of_the_mean_size": 2.9, "mean_absolute_difference_in_changes_between_members_as_percent_of_their_mean_size": 12.7}, "B2GP-PLYP-D3(BJ) against ωB97M-V": {"on_each_member's_sign": {"agree": 3, "disagree": 0}, "on_each_pair's_order": {"agree": 3, "disagree": 0}, "mean_difference": -0.0633, "mean_absolute_difference_as_percent_of_the_mean_size": 0.5, "mean_absolute_difference_in_changes_between_members_as_percent_of_their_mean_size": 3.2}, "CCSD(T) against ωB97M-V": {"on_each_member's_sign": {"agree": 3, "disagree": 0}, "on_each_pair's_order": {"agree": 3, "disagree": 0}, "mean_difference": -0.0133, "mean_absolute_difference_as_percent_of_the_mean_size": 0.1, "mean_absolute_difference_in_changes_between_members_as_percent_of_their_mean_size": 1.6}}}, {"quantity": "the threshold at 0 K of dissociative attachment, with the electron on what remains, in eV", "methods_and_checks": ["A threshold is the least energy that an electron has to bring for the parts at rest, with no barrier or resonance calculated, and a negative one means that the step gives out energy. Single points in PySCF, in a triple-zeta basis with diffuse functions (quadruple zeta for CCSD(T)), on ωB97X-D3(BJ) structures, with a shared spin–orbit shift and, unless the value is vertical, zero-point energy. A member may never have been made. Each ion has the lowest form that any start reached. Other isomers weren't searched for, and may lie lower. Thresholds of attachment aren't checked against measurements."], "members": [{"member": "e⁻ + PCl → P⁻ + Cl", "ωB97M-V": 2.65, "PBE0-D3(BJ)": 2.71, "r²SCAN-D4": 2.74, "B2GP-PLYP-D3(BJ)": 2.61, "CCSD(T)": 2.51}, {"member": "e⁻ + PHCl → PH⁻ + Cl", "ωB97M-V": 2.39, "PBE0-D3(BJ)": 2.42, "r²SCAN-D4": 2.4, "B2GP-PLYP-D3(BJ)": 2.34, "CCSD(T)": 2.26}, {"member": "e⁻ + PH2Cl → PH2⁻ + Cl", "ωB97M-V": 2.15, "PBE0-D3(BJ)": 2.16, "r²SCAN-D4": 2.12, "B2GP-PLYP-D3(BJ)": 2.11, "CCSD(T)": 2.03}], "agreement": {"margin": 0.05, "all methods": {"on_each_member's_sign": {"agree": 3, "disagree": 0}, "on_each_pair's_order": {"agree": 3, "disagree": 0}}, "PBE0-D3(BJ) against ωB97M-V": {"on_each_member's_sign": {"agree": 3, "disagree": 0}, "on_each_pair's_order": {"agree": 3, "disagree": 0}, "mean_difference": 0.0333, "mean_absolute_difference_as_percent_of_the_mean_size": 1.4, "mean_absolute_difference_in_changes_between_members_as_percent_of_their_mean_size": 10.0}, "r²SCAN-D4 against ωB97M-V": {"on_each_member's_sign": {"agree": 3, "disagree": 0}, "on_each_pair's_order": {"agree": 3, "disagree": 0}, "mean_difference": 0.0233, "mean_absolute_difference_as_percent_of_the_mean_size": 1.8, "mean_absolute_difference_in_changes_between_members_as_percent_of_their_mean_size": 24.0}, "B2GP-PLYP-D3(BJ) against ωB97M-V": {"on_each_member's_sign": {"agree": 3, "disagree": 0}, "on_each_pair's_order": {"agree": 3, "disagree": 0}, "mean_difference": -0.0433, "mean_absolute_difference_as_percent_of_the_mean_size": 1.8, "mean_absolute_difference_in_changes_between_members_as_percent_of_their_mean_size": 2.0}, "CCSD(T) against ωB97M-V": {"on_each_member's_sign": {"agree": 3, "disagree": 0}, "on_each_pair's_order": {"agree": 3, "disagree": 0}, "mean_difference": -0.13, "mean_absolute_difference_as_percent_of_the_mean_size": 5.4, "mean_absolute_difference_in_changes_between_members_as_percent_of_their_mean_size": 4.0}}}]}